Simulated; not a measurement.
{"formula": "RbCuO", "space_group": "I4/mmm", "property": "lattice thermal conductivity", "of": {"temperature_K": 300}, "method": {"name": "the phonons' Boltzmann equation with three-phonon, four-phonon and isotope scattering, and wave-like tunnelling between branches, on forces from r²SCAN", "program": "The DFT code, phono3py 4.13 and FourPhonon 1.3, with our own scripts for the force constants", "known_error": "In our test of r²SCAN near 300 K on 44 crystals that are bonded in three dimensions, it lay typically 13% above single crystals' measured values and 50% above polycrystals', and one in ten was off by a factor of 2."}, "notes": ["The conductivity is a mean over directions, for the perfect lattice as it is at 0 K, whether or not that survives to this temperature.", "The force constants were fitted to the forces in 76 randomly displaced supercells, with Born charges found by perturbation theory with r²SCAN.", "The strongest bonds set the cubic forces' share, which says little of a loosely held atom.", "The carriers' medians are weighted by the heat that each mode carries, and that of the free path needn't be the product of the other two. These medians follow whichever modes still carry the heat, so more scattering can raise them.", "Branches are counted from the lowest at each wavevector.", "The phonons' mesh has 882 wavevectors, and a listed mode's share of the heat is that of all its equivalent wavevectors together. The modes nearest Γ also stand for the longer waves that the mesh misses, so their shares, and those of the lowest frequencies, depend on the mesh.", "Tunnelling between branches is in the conductivity, and is left out of the shares of the heat and of the medians.", "Wavevectors q are in the reciprocal axes of the conventional cell.", "The remaining notes are on the crystal's structure and ground state.", "r²SCAN puts Cu's and Ag's filled d levels too high, so such a compound's gap is typically 0.8 to 1.5 eV too narrow, and can close."], "values": {"conductivity_W_per_m_K": 2.0, "conductivity_by_axis_W_per_m_K": {"a": 1.9, "b": 1.9, "c": 2.0}, "isotopically_pure_conductivity_W_per_m_K": 2.0, "conductivity_in_100_nm_grains_W_per_m_K": 1.5, "conductivity_by_axis_within_one_100_nm_grain_W_per_m_K": {"a": 1.5, "b": 1.5, "c": 1.6}, "frequency_below_which_heat_is_carried_in_100_nm_grains_cm-1": {"50%": 42, "90%": 85}, "percent_of_heat_by_the_lowest_three_branches_in_100_nm_grains": 67, "lattice_thermal_diffusivity_mm2_per_s": 1.2, "isochoric_heat_capacity_MJ_per_m3_K": 1.66, "heat_carriers": {"median_free_path_nm": 17, "median_speed_km_per_s": 1.5, "median_lifetime_ps": 9.6, "percent_of_heat_capacity_that_carries_half_the_heat": 1.7}, "frequency_below_which_heat_is_carried_cm-1": {"50%": 35, "90%": 77}, "percent_of_heat_by_frequency_cm-1": {"0 to 10": 9, "10 to 20": 13, "20 to 30": 17, "30 to 40": 16, "40 to 50": 14, "50 to 60": 9, "60 to 70": 7, "70 to 80": 4, "80 to 90": 3, "90 to 100": 2, "over 100": 4}, "percent_of_heat_by_branch": {"1": 30, "2": 23, "3": 20, "4": 5, "5": 4, "6": 3, "7 to 36": 13}, "modes_that_carry_the_most_heat": [{"branch": 1, "at": "q = (1/7, 0, 0)", "equivalent_wavevectors": 4, "frequency_cm-1": 6, "speed_km_per_s": 1.3, "lifetime_ps": 340, "percent_of_heat": 3.8}, {"branch": 3, "at": "q = (1/7, 0, 0)", "equivalent_wavevectors": 4, "frequency_cm-1": 18, "speed_km_per_s": 3.4, "lifetime_ps": 36, "percent_of_heat": 2.8}, {"branch": 3, "at": "q = (1/7, 0, 1/9)", "equivalent_wavevectors": 8, "frequency_cm-1": 26, "speed_km_per_s": 3.3, "lifetime_ps": 18, "percent_of_heat": 2.6}, {"branch": 2, "at": "q = (0, 0, 1/9)", "equivalent_wavevectors": 2, "frequency_cm-1": 8, "speed_km_per_s": 1.3, "lifetime_ps": 240, "percent_of_heat": 1.8}, {"branch": 1, "at": "q = (0, 0, 1/9)", "equivalent_wavevectors": 2, "frequency_cm-1": 8, "speed_km_per_s": 1.3, "lifetime_ps": 240, "percent_of_heat": 1.8}, {"branch": 1, "at": "q = (1/7, 1/7, 0)", "equivalent_wavevectors": 4, "frequency_cm-1": 9, "speed_km_per_s": 1.3, "lifetime_ps": 190, "percent_of_heat": 1.8}, {"branch": 1, "at": "q = (1/7, 0, 1/9)", "equivalent_wavevectors": 8, "frequency_cm-1": 14, "speed_km_per_s": 1.9, "lifetime_ps": 37, "percent_of_heat": 1.7}, {"branch": 3, "at": "q = (1/7, 1/7, 1/9)", "equivalent_wavevectors": 8, "frequency_cm-1": 31, "speed_km_per_s": 3.1, "lifetime_ps": 15, "percent_of_heat": 1.7}], "heat_capacity_weighted_anharmonic_linewidth_percent_of_frequency": 3.8, "cubic_forces_at_classical_thermal_displacements_percent_of_harmonic": 25, "four_phonon_percent_of_heat_carrying_phonons_scattering": 10, "tunnelling_percent_of_conductivity": 9}, "structure": {"cell": {"a": 9.477, "c": 5.822}, "sites": [["Rb", "8i", 0.3047, 0, 0], ["Cu", "8h", 0.3645, 0.3645, 0], ["O", "8j", 0.2286, 0.5, 0]], "relaxed_in": "r²SCAN", "starting_structure": "a measured one from the Crystallography Open Database"}, "ground_state": {"method": "r²SCAN", "program": "dft", "energy_above_hull_meV_per_atom": 0, "magnetic_order": "none"}, "notes_on_the_results": {"notes": ["The conductivity would be 11% higher without four-phonon scattering, and unchanged in the relaxation-time approximation.", "Our own correction for the longest sound waves, which phono3py's mesh samples poorly, gives 9% of the conductivity.", "The grains' walls are taken to scatter every phonon. The conductivity in grains includes 0.18 W/(m K) of tunnelling, which was calculated again with the walls' scattering added to the modes' widths. The values by axis within one grain include tunnelling.", "Tunnelling isn't calculated again for the mean values without four-phonon scattering and with one isotope of each element, but is held at 0.18 W/(m K).", "By the fitted force constants, the lowest optical mode at Γ is 49 cm⁻¹, moving the atoms mostly along c, with 50% of its kinetic energy on Rb, 38% on Cu and 13% on O; and the lowest mode of the waves that double the cell, at q = (1/2, 1/2, 0), is 27 cm⁻¹, moving the atoms mostly along c, with 60% of its kinetic energy on Rb, 28% on Cu and 12% on O. Under 40 cm⁻¹ the fit can be off by tens of cm⁻¹, and can hide a weak instability. A mode can be low because its atoms are heavy, so these shares needn't show which atom is held most loosely.", "A separate calculation of its harmonic spectrum, by frozen waves, found no imaginary mode at its own wavevectors."]}, "run_times": {"this_property": ["Drawing of randomly displaced supercells: 1 s on 4 vCPUs (Intel Xeon).", "r²SCAN single point, 72 runs: from 9 s (48 atoms, 6 k-points) to 30 s (36 atoms, 36 k-points) on 16 vCPUs, summing to 19 min.", "r²SCAN single point, 8 runs (36 atoms): from 20 s (2×2×2 k-mesh) to 28 s (9 k-points) on 4 vCPUs (AMD EPYC), summing to 3.3 min.", "r²SCAN DFPT permittivity and Born charges with their ground state (12 atoms, 81 k-points, further k-points of its own for the field's response): 19 s on 16 vCPUs (AMD EPYC).", "phono3py and FourPhonon, phonon Boltzmann transport with three-phonon scattering and randomly sampled four-phonon processes, after a fit of force constants to given forces (12 atoms, 882 three-phonon q-points): 4.9 min on 16 vCPUs (AMD EPYC).", "Together these used 6.7 vCPU-hours."]}}